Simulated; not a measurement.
{"formula": "BaPd5As2", "space_group": "Immm", "property": "plasma frequency and Fermi velocity", "method": {"name": "r²SCAN", "program": "The DFT code and BoltzTraP2 26.3.1", "known_error": "In our tests on 28 metals, its plasma frequencies missed the measured ones by 13% in the median and were mostly too high, most of all in the magnets Fe and FeSn, at 1.7 and 2.6 times the measured."}, "notes": ["BoltzTraP2 interpolated the bands from 1976 irreducible k-points. The sums over the Fermi surface are at 300 K, without spin–orbit coupling. The plasma frequency is Drude's, unscreened. All electrons are taken to have one mean free path λ, which isn't calculated. Correlations that make electrons heavier are left out."], "values": {"plasma_frequency_eV": 3.15, "rms_fermi_velocity_1e5_m_per_s": 3.23, "resistivity_times_mean_free_path_1e-16_ohm_m2": 17.9, "lowest_plasma_frequency_eV": 2.59, "highest_plasma_frequency_eV": 3.58, "resistivity_times_mean_free_path_along_best_axis_1e-16_ohm_m2": 15.0, "resistivity_times_mean_free_path_along_worst_axis_1e-16_ohm_m2": 23.5}, "structure": {"cell": {"a": 4.216, "b": 7.186, "c": 9.997}, "sites": [["Ba", "2a", 0, 0, 0], ["Pd", "2d", 0.5, 0, 0.5], ["Pd", "8l", 0, 0.1895, 0.3424], ["As", "4j", 0.5, 0, 0.2603]], "relaxed_in": "r²SCAN", "starting_structure": "a calculated one from the Open Quantum Materials Database"}, "ground_state": {"method": "r²SCAN", "program": "dft", "energy_above_hull_meV_per_atom": 27, "magnetic_order": "none"}, "notes_on_the_results": {"notes": ["The plasma frequency is 3.58 eV along b, 3.21 along a and 2.59 along c, with a root mean square of 3.15. On their own k-mesh, these sums have 0.69 states per eV and atom at the Fermi level.", "The resistivity times λ is 15.0 × 10⁻¹⁶ Ω m² along b, 16.9 along a and 23.5 along c, with a harmonic mean of 17.9."]}, "run_times": {"this_property": ["r²SCAN single point with band energies (8 atoms, 288 k-points, bands at 98 k-points): 30 s on 4 vCPUs (AMD EPYC).", "r²SCAN single point with band energies, 7 runs (8 atoms, 288 k-points): from 13 s (bands at 244 k-points) to 22 s (bands at 988 k-points) on 16 vCPUs (AMD EPYC), summing to 2.2 min.", "BoltzTraP2, band interpolation and Boltzmann transport, 4 runs (8 atoms, 5 bands): from 4 s (98 irreducible k-points) to 20 s (1,976 irreducible k-points) on 4 vCPUs (AMD EPYC), summing to 34 s.", "Together these used 40 vCPU-minutes."]}}